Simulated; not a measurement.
{"formula": "Sc2ZrPd3", "space_group": "Cmmm", "property": "electric field gradients and quadrupole couplings", "method": {"name": "r²SCAN", "program": "our DFT code", "known_error": "In our tests on 74 crystals, 83 quadrupole couplings of various elements lay typically 10% from the measured ones, and within 25% four times in five, though small ones can be far off."}, "notes": ["The gradients are for atoms at rest. Vzz is the tensor's principal value of largest size. A coupling is the size of eQVzz/h, for the isotope's tabulated quadrupole moment Q (Stone, IAEA, INDC(NDS)-0833, 2021). A site's number counts its element's sites in the structure's order."], "caution": "Some of these results are doubtful; see the notes after them.", "values": {"sites": {"Sc": {"Vzz_1e21_V_per_m2": 0.43, "asymmetry": 0.21, "Vzz_axis": "along c", "isotope": "45Sc", "quadrupole_coupling_size_MHz": 2.29, "highest_NQR_line_MHz": 0.489}, "Zr": {"Vzz_1e21_V_per_m2": -0.98, "asymmetry": 0.67, "isotope": "91Zr", "quadrupole_coupling_size_MHz": 4.17, "highest_NQR_line_MHz": 1.16}, "Pd1": {"Vzz_1e21_V_per_m2": null}, "Pd2": {"Vzz_1e21_V_per_m2": 0.72, "asymmetry": 0.16, "isotope": "105Pd", "quadrupole_coupling_size_MHz": 11.6, "highest_NQR_line_MHz": 3.45}}}, "structure": {"cell": {"a": 4.702, "b": 14.167, "c": 3.27}, "sites": [["Sc", "4i", 0, 0.3318, 0], ["Zr", "2a", 0, 0, 0], ["Pd", "2c", 0.5, 0, 0.5], ["Pd", "4j", 0, 0.1662, 0.5]], "relaxed_in": "r²SCAN", "starting_structure": "a calculated one from the Alexandria database"}, "ground_state": {"method": "r²SCAN", "program": "our DFT code", "energy_above_hull_meV_per_atom": 39, "magnetic_order": "none"}, "notes_on_the_results": {"notes": ["In 10²¹ V/m², Vzz comes out as −0.14 (asymmetry 0.77) at Pd1. That isn't given as a value, since it changes much with the k-points.", "At Sc, a coarser mesh of k-points changes the gradient by 10%.", "The gradient at Pd2 is what is left of large parts that cancel. In our repeats of gradients over 0.3 × 10²¹ V/m² that passed our other checks, our DFT code's and VASP's sizes differed by over a quarter at 3 of 36 sites of Pd and 12 of 55 of Pt.", "At Zr and Pd2, a coarser mesh of k-points may change the gradient by up to a quarter, or by 0.04 × 10²¹ V/m² where it is small."]}, "run_times": {"this_property": ["Our DFT code, r²SCAN single point with electric field gradients (6 atoms, 3,900 k-points): 19 s on 16 vCPUs (AMD EPYC).", "Our DFT code, r²SCAN single point with electric field gradients (6 atoms, 1,800 k-points): 32 s on 4 vCPUs (AMD EPYC).", "Together these used 7.2 vCPU-minutes."]}}